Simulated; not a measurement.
{"formula": "La3SbSe2", "space_group": "Immm", "property": "Bader charges", "method": {"name": "r²SCAN+rVV10, with Bader's analysis of the density", "program": "our DFT code", "known_error": "In our tests on over 100 crystals, our DFT code's and VASP's mean charges of an element differed by 0.01 e in the median, and by about 0.3 e at most, in perchlorates, where our DFT code's match a calculation with all the electrons."}, "notes": ["A Bader charge is not an oxidation state: in a salt it's usually smaller, and in an alloy it also counts how the atoms share the space.", "Our own script averages the atoms' charges, and gives any maximum of the density on a bond between two like atoms of a non-metal or metalloid to those atoms.", "Electrons between the atoms, as in an electride, count as an atom's unless the density has a maximum there.", "The values leave out spin–orbit coupling."], "values": {"mean_charges_e": {"La": 1.56, "Sb": -1.72, "Se": -1.49}, "mean_basin_volumes_Å3": {"La": 23.9, "Sb": 42.0, "Se": 34.2}}, "structure": {"cell": {"a": 4.418, "b": 6.254, "c": 13.18}, "sites": [["La", "2a", 0, 0, 0], ["La", "4i", 0, 0, 0.3269], ["Sb", "2d", 0.5, 0, 0.5], ["Se", "4j", 0.5, 0, 0.1645]], "relaxed_in": "r²SCAN+rVV10", "starting_structure": "a calculated one from the Alexandria database"}, "ground_state": {"method": "r²SCAN+rVV10", "program": "our DFT code", "energy_above_hull_meV_per_atom": 8, "magnetic_order": "none"}, "run_times": {"this_property": ["Our DFT code, r²SCAN+rVV10 single point with Bader charges (6 atoms, 480 k-points): 44 s on 4 vCPUs (Intel Xeon)."]}}